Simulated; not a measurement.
{"formula": "Hf4CoGa", "space_group": "I422", "property": "plasma frequency and Fermi velocity", "method": {"name": "r²SCAN", "program": "The DFT code and BoltzTraP2 26.3.1", "known_error": "In our tests on 28 metals, its plasma frequencies missed the measured ones by 13% in the median and were mostly too high, most of all in the magnets Fe and FeSn, at 1.7 and 2.6 times the measured."}, "notes": ["BoltzTraP2 interpolated the bands from 196 irreducible k-points. The sums over the Fermi surface are at 300 K, without spin–orbit coupling. The plasma frequency is Drude's, unscreened. All electrons are taken to have one mean free path λ, which isn't calculated. Correlations that make electrons heavier are left out.", "These are the figures of the magnetic order that is given, and can change much with that order.", "The remaining notes are on the crystal's structure and ground state.", "r²SCAN puts the magnetic metals Cr, Fe and Co too low in energy beside many of their compounds, so one that has been made can seem unstable, most of all where that element is among its competing phases.", "r²SCAN can give a metal moments that are too large, or that the real one lacks, and can choose the wrong order."], "caution": "The crystal's structure or ground state is in some doubt; see the notes after the results.", "values": {"plasma_frequency_eV": 2.78, "rms_fermi_velocity_1e5_m_per_s": 2.87, "resistivity_times_mean_free_path_1e-16_ohm_m2": 20.4, "lowest_plasma_frequency_eV": 1.82, "highest_plasma_frequency_eV": 4.08, "resistivity_times_mean_free_path_along_best_axis_1e-16_ohm_m2": 10.1, "resistivity_times_mean_free_path_along_worst_axis_1e-16_ohm_m2": 41.3, "spin_polarisation_of_current_percent": 36}, "structure": {"cell": {"a": 6.532, "c": 5.254}, "sites": [["Hf", "8j", 0.1605, 0.6605, 0.25], ["Co", "2a", 0, 0, 0], ["Ga", "2b", 0, 0, 0.5]], "relaxed_in": "r²SCAN", "starting_structure": "a calculated one from the Open Quantum Materials Database"}, "ground_state": {"method": "r²SCAN", "program": "dft", "energy_above_hull_meV_per_atom": 92, "magnetic_order": "ferromagnetic"}, "notes_on_the_results": {"notes": ["The plasma frequency is 1.82 eV in the ab plane and 4.08 along c, with a root mean square of 2.78.", "The resistivity times λ is 41.3 × 10⁻¹⁶ Ω m² in the ab plane and 10.1 along c, with a harmonic mean of 20.4.", "The mean plasma frequency is 2.30 eV for the majority spin and 1.57 eV for the minority spin, which add in squares. In these sums the two spins have 0.33 and 0.34 states per eV and atom, with root-mean-square velocities of 3.40 and 2.27 × 10⁵ m/s. With one relaxation time, the current's spin polarisation is 36%, in favour of the majority spin.", "The remaining notes are on the crystal's structure and ground state.", "Another structure of this formula, one from Alexandria in space group P4/mcc, lies 42 meV per atom below the crystal."]}, "run_times": {"this_property": ["r²SCAN single point with band energies, 3 runs (6 atoms, 12×12×12 k-mesh, spin-polarised): from 33 s (bands at 75 k-points) to 57 s (bands at 196 k-points) on 16 vCPUs (Intel Xeon), summing to 2.4 min.", "BoltzTraP2, band interpolation and Boltzmann transport, 2 runs (6 atoms, 12 bands): 5 s (75 irreducible k-points) and 6 s (196 irreducible k-points) on 4 vCPUs (AMD EPYC).", "Together these used 39 vCPU-minutes."]}}